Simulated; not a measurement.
{"formula": "Sr3Cu3Zn2", "space_group": "Cmcm", "property": "electric field gradients and quadrupole couplings", "method": {"name": "r²SCAN", "program": "dft", "known_error": "In our tests on 74 crystals, 83 quadrupole couplings of various elements lay typically 10% from the measured ones, and within 25% four times in five, though small ones can be far off."}, "notes": ["The gradients are for atoms at rest. Vzz is the tensor's principal value of largest size. A coupling is the size of eQVzz/h, for the isotope's tabulated quadrupole moment Q (Stone, IAEA, INDC(NDS)-0833, 2021). A site's number counts its element's sites in the structure's order."], "caution": "Some of these results are doubtful; see the notes after them.", "structure": {"cell": {"a": 4.388, "b": 11.374, "c": 15.931}, "sites": [["Sr", "4c", 0, 0.0691, 0.25], ["Sr", "8f", 0, 0.3624, 0.0925], ["Cu", "4c", 0, 0.7657, 0.25], ["Cu", "8f", 0, 0.079, 0.0526], ["Zn", "8f", 0, 0.3484, 0.6132]], "relaxed_in": "r²SCAN", "starting_structure": "a calculated one from the Alexandria database"}, "values": {"sites": {"Sr1": {"Vzz_1e21_V_per_m2": 3.12, "asymmetry": 0.53, "isotope": "87Sr", "quadrupole_coupling_size_MHz": 23.0, "highest_NQR_line_MHz": 3.74}, "Sr2": {"Vzz_1e21_V_per_m2": -3.27, "asymmetry": 0.51, "isotope": "87Sr", "quadrupole_coupling_size_MHz": 24.1, "highest_NQR_line_MHz": 3.93}, "Cu1": {"Vzz_1e21_V_per_m2": -3.17, "asymmetry": 0.37, "Vzz_axis": "along c", "isotope": "63Cu", "quadrupole_coupling_size_MHz": 16.9, "highest_NQR_line_MHz": 8.62}, "Cu2": {"Vzz_1e21_V_per_m2": 4.2, "asymmetry": 0.15, "Vzz_axis": "at 88° to its shortest bond (to Cu)", "isotope": "63Cu", "quadrupole_coupling_size_MHz": 22.3, "highest_NQR_line_MHz": 11.2}, "Zn": {"Vzz_1e21_V_per_m2": 5.42, "asymmetry": 0.03, "isotope": "67Zn", "quadrupole_coupling_size_MHz": 16.0, "highest_NQR_line_MHz": 4.8}}}, "ground_state": {"method": "r²SCAN", "program": "dft", "energy_above_hull_meV_per_atom": 50, "magnetic_order": "none"}, "notes_on_the_results": {"notes": ["By Löwdin's projections, Cu1's d orbitals hold 9.81 electrons, and dxy + dx²−y² − (dxz + dyz)/2 − dz² is +0.01, with z along the axis of Vzz; Cu2's d orbitals hold 9.80 electrons, and dxy + dx²−y² − (dxz + dyz)/2 − dz² is −0.01, with z along the axis of Vzz. These counts move charge from anions to cations, so they compare only between sites with like neighbours, and to about 0.03 electron. A positive imbalance makes Vzz more positive, but uneven p orbitals, which aren't counted, often outweigh it.", "At Sr1, Sr2 and Zn, a coarser mesh of k-points may change the gradient by up to a quarter, or by 0.04 × 10²¹ V/m² where it is small."]}, "run_times": {"this_property": ["r²SCAN single point with electric field gradients, 2 runs (16 atoms): 18 s (288 k-points) and 46 s (480 k-points) on 16 vCPUs.", "r²SCAN single point (16 atoms, 288 k-points): 43 s on 16 vCPUs (Intel Xeon).", "Together these used 29 vCPU-minutes."]}}